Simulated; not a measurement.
{"step": "Si–Si + HF → Si–F + H–Si", "site": "one of the stack's own Si–Si bonds", "place": "1.6 Å into the Si from interface 1, Si(001) under SiO₂", "stack": "SiO₂ on Si(001) (model 3)", "series": ["the reactions of one bond (at Si89–Si104, one of the stack's own Si–Si bonds) in a stack of SiO₂ on Si(001) (model 3), by the reagent"], "model": "The clean cell has 208 atoms and is 10.9 × 10.9 Å in the plane. It repeats 18 Å of Si and 12 Å of amorphous SiO₂, with no vacuum. In the plane the Si has r²SCAN's lattice constant (a = 5.444 Å). The film is one small, fully bonded network of about 2.2 g/cm³, which stands in for the glass. The channel's atoms with one, two and three bonds to O number 2, 5 and 2 at interface 1, and 2, 5 and 0 at interface 2. The cell is one of 48 networks that were annealed by switching bonds under a model of springs, with six H atoms on chosen sorts of site. The learned potential PET-MAD relaxed the lowest, and r²SCAN chose among eight for a low energy, a clean gap, a small field in the channel and a usual density. The cell was aged until 47 anneals and pushes with PET-MAD proposed nothing that r²SCAN put 0.01 eV lower. r²SCAN then relaxed its atoms and its period. A real interface has many local structures, and this is only one. The disorder of so small a cell leaves a built-in field of about 0.5 V/nm in the film, in HSE06, which shifts its levels with depth.", "method": "Plane-wave PAW DFT in our DFT code, with waves that fade out about a cutoff of 510 eV and end at 561, the one k-point (¼, ¼, ¼) and 0.01 eV of Gaussian smearing. A model of springs sketched routes for this step, with its possible partners and the sides from which they meet. PET-MAD and another learned potential followed those, and proposed 3 routes. The meta-GGA r²SCAN took a single point at each one's top, and relaxed the ends of each, with all atoms free in a fixed lattice. It ran a climbing-image nudged elastic band of five inner images on 3 of them, and the one with about the lowest top is given, with a preference for the named bonds and for low ends. The screened hybrid HSE06 then relaxed that route's ends and band again. The values in the double range-separated hybrid HISS are single points on HSE06's structures. The values in r²SCAN+rVV10 and the GGA RPBE are single points on r²SCAN's structures. The periodic images of each stage's fitted dipole are removed by this study's own model of layered dielectrics. Every functional's start, top and end were solved with a search for lower electronic states. This is one step at one site of one model, and another mechanism can be lower. The energies have no vibrations, tunnelling or temperature.", "known_errors": "Against 10 measured activation energies of H₂'s reaction with dangling bonds and of the H's loss, with zero-point terms, HSE06 was 0.35 eV off on average (16% of their size). That missed our marks, but beat predicting no change between like cases. The others' mean misses were: HISS 0.36 eV (17%), r²SCAN 0.39 eV (18%). At the Si and Ge of a channel, its barriers counted from H₂ in the gas were on average 0.33 eV too low (21%), and its energies to free an H atom 0.48 eV too high (18%). Some of the measured barriers count from H₂ dissolved in the oxide, which could move that first error by 0.1 eV (6%) either way. Those are all in Si, SiGe, SiC or SiO₂, and no other material's, passivant's or step's energy was checked. In 162 cases drawn at random, a wider search from another seed found a top over 0.1 eV lower in r²SCAN for 11, by up to 1.05 eV (65% of its barrier). In 124 cases, VASP's r²SCAN barrier on the same structures differed by 0.01 eV on average (0.9%).", "notes": ["In HSE06 and r²SCAN the program warned that an end may lie above its minimum, which would make the barrier from it too low."], "conventions": "The reaction energy is the end's less the start's. Each is this route's own local minimum, with the reactants or the products side by side, and their lowest form can lie well under it. Atoms keep their numbers in the clean stack, but for added ones and the site's own H, which follow those, and z runs across the layers. Each near atom is given in one periodic image, so a bond may cross the cell's edge. An IAO charge is an atom's charge in our DFT code's intrinsic atomic orbitals.", "bonds_in_HSE06": {"broken": ["Si89–Si104", "F209–H210"], "formed": ["Si89–H210", "Si104–F209"]}, "barrier_eV": {"HSE06": 1.9, "HISS": 2.02, "r²SCAN": 1.79, "r²SCAN+rVV10": 1.78, "RPBE": 1.79}, "reverse_barrier_eV": {"HSE06": 2.04, "HISS": 2.24, "r²SCAN": 2.03, "r²SCAN+rVV10": 2.02, "RPBE": 1.8}, "reaction_energy_eV": {"HSE06": -0.14, "HISS": -0.22, "r²SCAN": -0.24, "r²SCAN+rVV10": -0.24, "RPBE": -0.02}, "eV over the neutral site alone and HF in the gas": {"start": {"HSE06": 0.01, "HISS": -0.02, "r²SCAN": -0.19, "r²SCAN+rVV10": -0.35, "RPBE": 0.32}, "top": {"HSE06": 1.91, "HISS": 2.0, "r²SCAN": 1.6, "r²SCAN+rVV10": 1.43, "RPBE": 2.11}, "end": {"HSE06": -0.13, "HISS": -0.24, "r²SCAN": -0.44, "r²SCAN+rVV10": -0.59, "RPBE": 0.31}}, "agreement_of_the_functionals": {"spread_of_the_barrier": "0.24 eV, or 13% of HSE06's barrier", "all_give_the_reaction_energy_one_sign": true}, "paths": {"HSE06": {"distance_along_it_angstrom": [0.0, 2.01, 4.5, 7.46, 8.84, 10.85, 12.79], "uncorrected_energy_eV": [0.0, -0.04, 0.45, 1.63, 1.9, 0.76, -0.14], "lengths_angstrom": {"Si89–Si104": [2.34, 2.34, 2.35, 2.38, 2.66, 2.98, 3.22], "Si89–H210": [5.6, 4.63, 3.02, 2.82, 1.71, 1.52, 1.49], "Si104–F209": [5.01, 4.39, 3.23, 2.54, 2.46, 1.71, 1.6], "F209–H210": [0.93, 0.94, 0.94, 0.98, 1.26, 2.12, 2.25]}}, "r²SCAN": {"distance_along_it_angstrom": [0.0, 2.05, 4.42, 7.31, 8.69, 10.61, 12.64], "uncorrected_energy_eV": [0.0, 0.02, 0.45, 1.71, 1.79, 0.65, -0.24], "lengths_angstrom": {"Si89–Si104": [2.34, 2.34, 2.35, 2.39, 2.64, 2.99, 3.22], "Si89–H210": [5.65, 4.53, 3.03, 2.82, 1.72, 1.53, 1.49], "Si104–F209": [4.99, 4.33, 3.25, 2.53, 2.46, 1.73, 1.61], "F209–H210": [0.94, 0.94, 0.95, 0.98, 1.25, 2.13, 2.24]}}}, "hydrogen's_vibrations_in_r²SCAN": {"moving_atoms_with_all_others_held": ["H210"], "harmonic_modes_per_cm": {"start": [382, 518, 3713], "top": ["817i", 899, 1319], "end": [644, 958, 2081]}, "zero_point_energy_to_add_eV": {"barrier": {"H": -0.148, "D": -0.105}, "reverse_barrier": {"H": -0.091, "D": -0.064}, "reaction_energy": {"H": -0.058, "D": -0.041}}}, "rates": {"about": "Estimates as (kT/h) exp(−barrier/kT), with any zero-point term above, and with no entropy or tunnelling. They are for atoms that already lie as at that end, so the supply of a reactant isn't in them. A barrier under 0.15 eV has none, nor has a path with no top between its ends, or an end that is held or that lies over a dip. The isotope ratio is from the harmonic partition functions of the modes above. An error of 0.1 eV is a factor of 18 at 125 °C, and of 6 at 400 °C.", "forward at 125 °C": {"log10_per_second": {"HSE06": -9.3, "HISS": -10.8, "r²SCAN": -7.9, "r²SCAN+rVV10": -7.7, "RPBE": -7.9}, "spread_in_decades": 3.1, "rate_over_that_with_D_for_every_moving_H": 4.5}, "forward at 400 °C": {"log10_per_second": {"HSE06": 0.0, "HISS": -0.9, "r²SCAN": 0.9, "r²SCAN+rVV10": 0.9, "RPBE": 0.9}, "spread_in_decades": 1.8, "rate_over_that_with_D_for_every_moving_H": 2.7}, "reverse at 125 °C": {"log10_per_second": {"HSE06": -11.8, "HISS": -14.3, "r²SCAN": -11.6, "r²SCAN+rVV10": -11.5, "RPBE": -8.7}, "spread_in_decades": 5.6, "rate_over_that_with_D_for_every_moving_H": 2.4}, "reverse at 400 °C": {"log10_per_second": {"HSE06": -1.4, "HISS": -2.9, "r²SCAN": -1.4, "r²SCAN+rVV10": -1.3, "RPBE": 0.4}, "spread_in_decades": 3.3, "rate_over_that_with_D_for_every_moving_H": 1.8}}, "electrons_in_HSE06": {"gap of Si, eV": 1.13, "start": {"iao_charges": {"F209": -0.48, "H210": 0.48, "Si89": 0.47, "Si104": 1.03}}, "top": {"iao_charges": {"F209": -0.58, "H210": 0.16, "Si89": 0.57, "Si104": 1.15}}, "end": {"iao_charges": {"F209": -0.54, "H210": -0.18, "Si89": 0.71, "Si104": 1.47}}}, "ends_in_HSE06": {"start": [{"atom": "F209", "bonds_angstrom": {"H210": 0.929}}, {"atom": "H210", "bonds_angstrom": {"F209": 0.929}}, {"atom": "Si89", "bonds_angstrom": {"O107": 1.637, "Si83": 2.319, "Si104": 2.338, "Si86": 2.34}, "bond_angles_degrees": [101.3, 103.1, 106.2, 112.3, 112.7, 120.0]}, {"atom": "Si104", "bonds_angstrom": {"O196": 1.64, "O144": 1.646, "Si96": 2.306, "Si89": 2.338}, "bond_angles_degrees": [105.0, 107.0, 107.2, 108.3, 110.1, 119.1]}], "end": [{"atom": "F209", "bonds_angstrom": {"Si104": 1.603}}, {"atom": "H210", "bonds_angstrom": {"Si89": 1.494}}, {"atom": "Si89", "bonds_angstrom": {"H210": 1.494, "O107": 1.616, "Si86": 2.272, "Si83": 2.289}, "bond_angles_degrees": [93.8, 105.5, 105.9, 106.8, 118.3, 127.4]}, {"atom": "Si104", "bonds_angstrom": {"F209": 1.603, "O144": 1.634, "O196": 1.639, "Si96": 2.306}, "bond_angles_degrees": [94.7, 105.9, 109.5, 112.4, 113.6, 119.7]}]}, "near_atoms_in_HSE06_angstrom": {"start": {"H210": [2.39, -0.89, 3.81], "F209": [2.77, -0.11, 3.47], "Si89": [0.08, 1.42, -0.74], "Si104": [-1.41, 0.42, 0.75], "O196": [-0.82, -0.36, 2.07], "Si83": [1.53, 0.1, -1.99], "O107": [1.13, 2.43, 0.01], "Si96": [-2.54, -1.16, -0.5], "O144": [-2.45, 1.57, 1.29], "Si88": [-1.13, -2.54, -1.81], "O190": [1.14, -2.16, 2.08], "Si131": [-0.2, -1.66, 2.81], "Si75": [0.17, -1.25, -3.29], "H106": [3.24, 1.3, 1.4], "Si86": [-1.19, 2.86, -2.07], "O197": [0.36, 2.83, 2.45], "Si97": [0.9, 3.57, 1.12], "Si100": [4.12, 0.3, 0.76], "Si87": [-3.9, 0.18, -1.89], "Si78": [-2.57, 1.5, -3.33], "Si101": [-3.53, 2.7, 0.78], "O204": [0.27, -1.16, 4.29], "Si103": [-3.88, -2.21, 1.13], "Si74": [2.95, 1.59, -3.17], "O192": [0.72, 1.5, 4.66], "Si134": [0.08, 0.14, 5.25], "Si105": [5.48, -0.79, 2.28], "O200": [4.98, -1.86, 3.44], "O183": [3.18, -2.1, 5.32], "Si117": [4.73, -1.68, 5.03], "O206": [5.06, -0.16, 5.45]}, "top, those over 0.1 Å from the start": {"H210": [0.0, 0.0, 0.0], "F209": [0.21, -1.24, 0.07], "Si89": [0.15, 1.47, -0.86], "Si104": [-1.5, 0.32, 0.87], "O196": [-0.89, -0.34, 2.23], "Si83": [1.62, 0.11, -2.04], "O144": [-2.37, 1.64, 1.28], "O190": [1.2, -2.18, 2.2], "H106": [3.2, 1.24, 1.47], "O204": [0.23, -1.22, 4.38], "O192": [0.79, 1.42, 4.65], "O200": [4.85, -1.81, 3.44]}, "end, those over 0.1 Å from the start": {"H210": [-1.04, 0.74, -0.77], "F209": [0.08, 0.42, 1.16], "Si89": [0.11, 1.6, -1.19], "Si104": [-1.5, 0.16, 1.21], "O196": [-1.44, -0.75, 2.57], "Si83": [1.64, 0.16, -2.09], "O107": [0.9, 2.42, -0.04], "Si96": [-2.5, -1.17, -0.4], "O144": [-2.35, 1.54, 1.38], "O190": [0.94, -2.13, 2.06], "Si131": [-0.34, -1.88, 3.02], "H106": [3.29, 1.24, 1.53], "Si86": [-1.2, 3.09, -2.29], "O204": [0.24, -1.37, 4.44], "Si103": [-3.85, -2.3, 1.18], "Si74": [3.05, 1.64, -3.24], "O192": [0.75, 1.3, 4.55], "Si134": [0.13, 0.0, 5.3], "O200": [4.85, -1.89, 3.42], "O183": [3.09, -2.18, 5.34], "Si117": [4.62, -1.76, 5.03], "O206": [4.97, -0.23, 5.44]}}, "other_routes_in_r²SCAN": ["Its top lies 0.01 eV over the given one's, and in it Si84–Si92 also breaks, Si89–H210 also forms, Si92–F209 also forms and Si89–F209 doesn't change as named.", "Its top lies 0.01 eV over the given one's."], "run_times": ["r²SCAN relaxation in our DFT code (208 atoms): 37 s on 16 vCPUs (AMD EPYC).", "r²SCAN single point with a search for lower states in our DFT code, 4 runs (208 to 210 atoms): 67 to 180 s each on 16 vCPUs (AMD EPYC, Intel Xeon).", "sketches of the reaction's routes from a model of springs: 4 s on 2 vCPUs (AMD EPYC).", "searches for saddles and their ends with a learned potential, and not DFT (210 atoms): 25 s on one shared H100.", "r²SCAN single point in our DFT code, 3 runs (210 atoms): 39 to 43 s each on 16 vCPUs (AMD EPYC 9755, Intel Xeon 6975P-C).", "r²SCAN relaxation of a reaction's end in our DFT code, 6 runs (210 atoms): 62 to 120 s each on 16 vCPUs (Intel Xeon, Intel Xeon 6975P-C).", "search of the reaction's routes with the learned potential PET-MAD (210 atoms): 530 s on 16 vCPUs (Intel Xeon).", "r²SCAN elastic band in our DFT code, 3 runs (210 atoms): 1,001 to 1,308 s each on 16 vCPUs (Intel Xeon).", "HSE06 relaxation in our DFT code (208 atoms): 17 s on one H200.", "HSE06 single point with a search for lower states in our DFT code (208 atoms): 27 s on one H200.", "HSE06 relaxation of a reaction's end in our DFT code (210 atoms): 13 s on one H100.", "HSE06 relaxation of a reaction's end in our DFT code (210 atoms): 271 s on 16 vCPUs (Intel Xeon).", "HSE06 elastic band in our DFT code (210 atoms): 7,246 s on 16 vCPUs (Intel Xeon).", "HSE06 single point with a search for lower states in our DFT code, 3 runs (210 atoms): 27 s each on one H100.", "HISS single point with a search for lower states in our DFT code, 3 runs (210 atoms): 41 to 42 s each on one H100.", "HISS single point with a search for lower states in our DFT code (208 atoms): 50 s on one H200.", "RPBE single point with a search for lower states in our DFT code, 4 runs (208 to 210 atoms): 53 to 120 s each on 16 vCPUs (AMD EPYC, AMD EPYC 9755, Intel Xeon).", "r²SCAN+rVV10 single point with a search for lower states in our DFT code, 4 runs (208 to 210 atoms): 80 to 186 s each on 16 vCPUs (AMD EPYC, AMD EPYC 9755, Intel Xeon).", "r²SCAN displacements of hydrogen in our DFT code, 3 runs (210 atoms): 93 to 184 s each on 16 vCPUs (AMD EPYC, AMD EPYC 9755)."]}